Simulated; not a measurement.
{"formula": "LiGeN", "space_group": "P6_3mc", "property": "orbital make-up of the electronic states", "method": {"name": "r²SCAN+rVV10, with Löwdin's projections of the states", "program": "our DFT code", "known_error": "In our tests on 61 crystals, our DFT code and VASP agreed within 0.05 eV on a centre and 1 point on a share nine times in ten, but another choice of orbitals often changes a share by 10 to 60% of itself, and typically moves a centre by 0.1 eV, or by 0.3 for an early metal's d and 0.7 for a metal's p."}, "notes": ["Our DFT code projects the states on free atoms' orbitals, made orthogonal by Löwdin's method, and our own script averages over energy, so counts and shares are approximate.", "A shell's centre is the mean energy of the middle 80% of its filled states, over all its element's atoms, and its marks are the means around their 10% and 90% points. Its count includes its share of the bonds, so a formally empty shell has one too.", "What a shell has below the lowest energy that is counted, as in the 2s bands of N, O and F, is left out, so its count can be short.", "Energies are from the valence-band top, and states are counted down to −12 eV, or −17 for Ge 4s. A shell may have gaps between its marks, so its centre is a mean and needn't be a level. Weight in a distant band can pull a mark far out, and the centre too.", "The shares of the highest filled and the lowest empty state are means over any states that are degenerate with them. Those within 0.3 eV can differ, since a flatter band nearby can outweigh that state.", "The rest of the states lies in shells that aren't named, such as most elements' outer s, or in no orbital, as between the atoms. Most metals' empty p shells aren't projected on, so their neighbours' counts and shares take in part of that weight.", "The remaining notes are on the crystal's structure and ground state.", "The gap in r²SCAN+rVV10 is typically 20 to 30% too narrow, by our tests."], "values": {"filled_shells": {"Ge 4s": {"electrons_per_atom": 1.3, "centre_eV": -6.69, "lower_mark_eV": -13.2, "upper_mark_eV": -0.8}, "Ge 4p": {"electrons_per_atom": 1.8, "centre_eV": -3.2, "lower_mark_eV": -6.9, "upper_mark_eV": -0.6}, "N 2p": {"electrons_per_atom": 4.3, "centre_eV": -3.66, "lower_mark_eV": -7.8, "upper_mark_eV": -0.9}}, "shares_within_0.3_eV_of_the_valence_band_top_percent": {"N 2p": 56, "Ge 4p": 25, "Ge 4s": 12, "the rest": 7}, "shares_within_0.3_eV_of_the_conduction_band_bottom_percent": {"Ge 4p": 42, "N 2p": 24, "Ge 4s": 7, "the rest": 27}, "shares_of_the_highest_filled_state_percent": {"N 2p": 60, "Ge 4p": 23, "Ge 4s": 12, "the rest": 5}, "shares_of_the_lowest_empty_state_percent": {"Ge 4p": 41, "N 2p": 23, "Ge 4s": 7, "the rest": 28}}, "structure": {"cell": {"a": 2.98, "c": 9.299}, "sites": [["Li", "2b", "1/3", "2/3", 0], ["Ge", "2a", 0, 0, 0.2456], ["N", "2b", "1/3", "2/3", 0.6412]], "relaxed_in": "r²SCAN+rVV10", "starting_structure": "a calculated one from the Materials Project"}, "ground_state": {"method": "r²SCAN+rVV10", "program": "our DFT code", "energy_above_hull_meV_per_atom": 99, "magnetic_order": "none"}, "run_times": {"this_property": ["Our DFT code, r²SCAN+rVV10 single point with density of states (6 atoms, 300 k-points, 2,646-point k-mesh for the density of states): 46 s on 4 vCPUs (Intel Xeon)."]}}